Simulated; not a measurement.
{"series": "On surfaces of Al₂O₃ that end in a halide, a metal atom takes 2 Cl in exchange for the surface's halide", "what_changes": "the face or the site", "about": "These values are gathered from the members' own records, and the series may have further members that aren't given here. A pair of members is compared in the methods that have both. The methods disagree on it if two put it in opposite orders, each by more than any stated margin, and it's otherwise too close to tell if one is within that margin. Signs are counted likewise. A percentage is null where the mean size is within the margin. Agreement between methods doesn't show that they're right.", "quantities": [{"quantity": "the energy to take up the last ligand from its acid, in eV", "methods_and_checks": ["A model of a step in thermal atomic layer etching. Materials and reagents are varied systematically, so this pair needn't be a known or workable etch. Each value is the energy of its equation's right side less the left, so a large positive one is a very unfavourable step. What isn't in square brackets is a gas. Each gas is the one written molecule, though some would condense or form dimers, as those of Al and Ga do strongly. Plane-wave PAW DFT, with no zero-point terms. Learned potentials proposed the structures, r²SCAN+rVV10 converged them, and any other method is a single point on those. RPBE has no dispersion term, so can put a state that dispersion binds, as it does a large adsorbed molecule, far too high. This sort missed our check against the temperatures at which chlorosilanes and TiCl₄ begin to etch fluoride powders, which tests only an order. Over 17 cases, the energy of an atom's whole removal from one flat face in r²SCAN+rVV10 put 28 of 38 like pairs (74%) in the measured order, where the mark was 75% and chance gives 50%. Those cases rest on seven slabs, and no other ligand or sort of surface was tested. With two or more ligands on the atom, one search alone can miss a far lower form. "], "members": [{"member": "amorphous Al₂O₃ with 7.2 F per nm²", "note": "[Al with 1 Cl] + HCl → [Al with 2 Cl] + HF. The whole face can rebuild to a lower form. Its own record lists a doubt.", "r²SCAN+rVV10": 0.41, "HSE06-D3(BJ)": 0.22, "rev-vdW-DF2": 0.32, "RPBE": 0.24, "ωB97M-V": 0.36}, {"member": "fluorinated α-Al₂O₃(0001), with 10.2 F per nm²", "note": "[Al with 1 Cl] + HCl → [Al with 2 Cl] + HF. It starts from a rebuilt surface, 0.97 eV below the prepared one in r²SCAN+rVV10, in which the Al atom has moved 5.5 Å and has 3 F and 3 O as neighbours. By a learned potential, the surface with 2 Cl on its Al atom and 2 F fewer is metastable by about 0.2 eV. Its own record lists a doubt.", "r²SCAN+rVV10": 0.4, "HSE06-D3(BJ)": 0.22, "rev-vdW-DF2": 0.38, "RPBE": 0.5, "ωB97M-V": 0.34}, {"member": "fluorinated α-Al₂O₃(0001), with 15.3 F per nm²", "note": "[Al with 1 Cl] + HCl → [Al with 2 Cl] + HF. Its own record lists a doubt.", "r²SCAN+rVV10": 1.34, "HSE06-D3(BJ)": 1.12, "rev-vdW-DF2": 1.27, "ωB97M-V": 1.25}]}, {"quantity": "the energy for the atom to leave with its ligands, in eV", "methods_and_checks": ["A model of a step in thermal atomic layer etching. Materials and reagents are varied systematically, so this pair needn't be a known or workable etch. Each value is the energy of its equation's right side less the left, so a large positive one is a very unfavourable step. What isn't in square brackets is a gas. Each gas is the one written molecule, though some would condense or form dimers, as those of Al and Ga do strongly. Plane-wave PAW DFT, with no zero-point terms. Learned potentials proposed the structures, r²SCAN+rVV10 converged them, and any other method is a single point on those. RPBE has no dispersion term, so can put a state that dispersion binds, as it does a large adsorbed molecule, far too high. This sort missed our check against the temperatures at which chlorosilanes and TiCl₄ begin to etch fluoride powders, which tests only an order. Over 17 cases, the energy of an atom's whole removal from one flat face in r²SCAN+rVV10 put 28 of 38 like pairs (74%) in the measured order, where the mark was 75% and chance gives 50%. Those cases rest on seven slabs, and no other ligand or sort of surface was tested. With two or more ligands on the atom, one search alone can miss a far lower form. "], "members": [{"member": "amorphous Al₂O₃ with 7.2 F per nm²", "note": "[Al with 2 Cl] → [vacancy] + AlFCl₂. The whole face can rebuild to a lower form. Its own record lists a doubt.", "r²SCAN+rVV10": 3.12, "HSE06-D3(BJ)": 3.18, "rev-vdW-DF2": 2.67, "RPBE": 1.62, "ωB97M-V": 3.02}, {"member": "fluorinated α-Al₂O₃(0001), with 10.2 F per nm²", "note": "[Al with 2 Cl] → [vacancy] + AlFCl₂. It starts from a rebuilt surface, 0.97 eV below the prepared one in r²SCAN+rVV10, in which the Al atom has moved 5.5 Å and has 3 F and 3 O as neighbours. By a learned potential, the surface with 2 Cl on its Al atom and 2 F fewer is metastable by about 0.2 eV. Its own record lists a doubt.", "r²SCAN+rVV10": 4.26, "HSE06-D3(BJ)": 4.32, "rev-vdW-DF2": 3.8, "RPBE": 2.6, "ωB97M-V": 4.18}, {"member": "fluorinated α-Al₂O₃(0001), with 15.3 F per nm²", "note": "[Al with 2 Cl] → [vacancy] + AlFCl₂. Its own record lists a doubt.", "r²SCAN+rVV10": 2.8, "HSE06-D3(BJ)": 2.85, "rev-vdW-DF2": 2.11, "RPBE": 0.06, "ωB97M-V": 2.78}], "agreement": {"margin": 0.03, "all methods but RPBE": {"on_each_member's_sign": {"agree": 3, "disagree": 0}, "on_each_pair's_order": {"agree": 3, "disagree": 0}}, "all methods": {"on_each_member's_sign": {"agree": 3, "disagree": 0}, "on_each_pair's_order": {"agree": 3, "disagree": 0}}, "HSE06-D3(BJ) against r²SCAN+rVV10": {"on_each_member's_sign": {"agree": 3, "disagree": 0}, "on_each_pair's_order": {"agree": 3, "disagree": 0}, "mean_difference": 0.0567, "mean_absolute_difference_as_percent_of_the_mean_size": 1.7, "mean_absolute_difference_in_changes_between_members_as_percent_of_their_mean_size": 0.7}, "rev-vdW-DF2 against r²SCAN+rVV10": {"on_each_member's_sign": {"agree": 3, "disagree": 0}, "on_each_pair's_order": {"agree": 3, "disagree": 0}, "mean_difference": -0.533, "mean_absolute_difference_as_percent_of_the_mean_size": 15.7, "mean_absolute_difference_in_changes_between_members_as_percent_of_their_mean_size": 16.4}, "ωB97M-V against r²SCAN+rVV10": {"on_each_member's_sign": {"agree": 3, "disagree": 0}, "on_each_pair's_order": {"agree": 3, "disagree": 0}, "mean_difference": -0.0667, "mean_absolute_difference_as_percent_of_the_mean_size": 2.0, "mean_absolute_difference_in_changes_between_members_as_percent_of_their_mean_size": 5.5}, "RPBE against r²SCAN+rVV10": {"on_each_member's_sign": {"agree": 3, "disagree": 0}, "on_each_pair's_order": {"agree": 3, "disagree": 0}, "mean_difference": -1.97, "mean_absolute_difference_as_percent_of_the_mean_size": 58.0, "mean_absolute_difference_in_changes_between_members_as_percent_of_their_mean_size": 84.9}}}, {"quantity": "the energy of the whole removal from this site, in eV", "methods_and_checks": ["A model of a step in thermal atomic layer etching. Materials and reagents are varied systematically, so this pair needn't be a known or workable etch. Each value is the energy of its equation's right side less the left, so a large positive one is a very unfavourable step. What isn't in square brackets is a gas. Each gas is the one written molecule, though some would condense or form dimers, as those of Al and Ga do strongly. Plane-wave PAW DFT, with no zero-point terms. Learned potentials proposed the structures, r²SCAN+rVV10 converged them, and any other method is a single point on those. RPBE has no dispersion term, so can put a state that dispersion binds, as it does a large adsorbed molecule, far too high. This sort missed our check against the temperatures at which chlorosilanes and TiCl₄ begin to etch fluoride powders, which tests only an order. Over 17 cases, the energy of an atom's whole removal from one flat face in r²SCAN+rVV10 put 28 of 38 like pairs (74%) in the measured order, where the mark was 75% and chance gives 50%. Those cases rest on seven slabs, and no other ligand or sort of surface was tested. With two or more ligands on the atom, one search alone can miss a far lower form. "], "members": [{"member": "amorphous Al₂O₃ with 7.2 F per nm²", "note": "[surface] + 2 HCl → [vacancy] + AlFCl₂ + 2 HF. The whole face can rebuild to a lower form. Its own record lists a doubt.", "r²SCAN+rVV10": 3.76, "HSE06-D3(BJ)": 3.52, "rev-vdW-DF2": 3.24, "RPBE": 2.15, "ωB97M-V": 3.59}, {"member": "fluorinated α-Al₂O₃(0001), with 10.2 F per nm²", "note": "[surface] + 2 HCl → [vacancy] + AlFCl₂ + 2 HF. It starts from a rebuilt surface, 0.97 eV below the prepared one in r²SCAN+rVV10, in which the Al atom has moved 5.5 Å and has 3 F and 3 O as neighbours. Its own record lists a doubt.", "r²SCAN+rVV10": 4.89, "HSE06-D3(BJ)": 4.6, "rev-vdW-DF2": 4.36, "RPBE": 3.26, "ωB97M-V": 4.73}, {"member": "fluorinated α-Al₂O₃(0001), with 15.3 F per nm²", "note": "[surface] + 2 HCl → [vacancy] + AlFCl₂ + 2 HF. Its own record lists a doubt.", "r²SCAN+rVV10": 5.29, "HSE06-D3(BJ)": 4.91, "rev-vdW-DF2": 4.48, "RPBE": 2.85, "ωB97M-V": 5.1}], "agreement": {"margin": 0.03, "all methods but RPBE": {"on_each_member's_sign": {"agree": 3, "disagree": 0}, "on_each_pair's_order": {"agree": 3, "disagree": 0}}, "all methods": {"on_each_member's_sign": {"agree": 3, "disagree": 0}, "on_each_pair's_order": {"agree": 2, "disagree": 1}}, "HSE06-D3(BJ) against r²SCAN+rVV10": {"on_each_member's_sign": {"agree": 3, "disagree": 0}, "on_each_pair's_order": {"agree": 3, "disagree": 0}, "mean_difference": -0.303, "mean_absolute_difference_as_percent_of_the_mean_size": 6.5, "mean_absolute_difference_in_changes_between_members_as_percent_of_their_mean_size": 9.2}, "rev-vdW-DF2 against r²SCAN+rVV10": {"on_each_member's_sign": {"agree": 3, "disagree": 0}, "on_each_pair's_order": {"agree": 3, "disagree": 0}, "mean_difference": -0.62, "mean_absolute_difference_as_percent_of_the_mean_size": 13.3, "mean_absolute_difference_in_changes_between_members_as_percent_of_their_mean_size": 19.0}, "ωB97M-V against r²SCAN+rVV10": {"on_each_member's_sign": {"agree": 3, "disagree": 0}, "on_each_pair's_order": {"agree": 3, "disagree": 0}, "mean_difference": -0.173, "mean_absolute_difference_as_percent_of_the_mean_size": 3.7, "mean_absolute_difference_in_changes_between_members_as_percent_of_their_mean_size": 2.0}, "RPBE against r²SCAN+rVV10": {"on_each_member's_sign": {"agree": 3, "disagree": 0}, "on_each_pair's_order": {"agree": 2, "disagree": 1}, "mean_difference": -1.89, "mean_absolute_difference_as_percent_of_the_mean_size": 40.7, "mean_absolute_difference_in_changes_between_members_as_percent_of_their_mean_size": 54.2}}}, {"quantity": "the energy to take up the last ligand from another reagent, in eV", "methods_and_checks": ["A model of a step in thermal atomic layer etching. Materials and reagents are varied systematically, so this pair needn't be a known or workable etch. Each value is the energy of its equation's right side less the left, so a large positive one is a very unfavourable step. What isn't in square brackets is a gas. Each gas is the one written molecule, though some would condense or form dimers, as those of Al and Ga do strongly. Plane-wave PAW DFT, with no zero-point terms. Learned potentials proposed the structures, r²SCAN+rVV10 converged them, and any other method is a single point on those. RPBE has no dispersion term, so can put a state that dispersion binds, as it does a large adsorbed molecule, far too high. This sort missed our check against the temperatures at which chlorosilanes and TiCl₄ begin to etch fluoride powders, which tests only an order. Over 17 cases, the energy of an atom's whole removal from one flat face in r²SCAN+rVV10 put 28 of 38 like pairs (74%) in the measured order, where the mark was 75% and chance gives 50%. Those cases rest on seven slabs, and no other ligand or sort of surface was tested. With two or more ligands on the atom, one search alone can miss a far lower form. "], "members": [{"member": "amorphous Al₂O₃ with 7.2 F per nm²", "note": "[Al with 1 Cl] + SiCl₄ → [Al with 2 Cl] + SiFCl₃. The whole face can rebuild to a lower form. Its own record lists a doubt.", "r²SCAN+rVV10": -0.14, "HSE06-D3(BJ)": -0.21, "rev-vdW-DF2": -0.16, "RPBE": -0.22, "ωB97M-V": -0.16}, {"member": "fluorinated α-Al₂O₃(0001), with 10.2 F per nm²", "note": "[Al with 1 Cl] + SiCl₄ → [Al with 2 Cl] + SiFCl₃. It starts from a rebuilt surface, 0.97 eV below the prepared one in r²SCAN+rVV10, in which the Al atom has moved 5.5 Å and has 3 F and 3 O as neighbours. By a learned potential, the surface with 2 Cl on its Al atom and 2 F fewer is metastable by about 0.2 eV. Its own record lists a doubt.", "r²SCAN+rVV10": -0.14, "HSE06-D3(BJ)": -0.21, "rev-vdW-DF2": -0.1, "RPBE": 0.04, "ωB97M-V": -0.18}, {"member": "fluorinated α-Al₂O₃(0001), with 15.3 F per nm²", "note": "[Al with 1 Cl] + SiCl₄ → [Al with 2 Cl] + SiFCl₃. Its own record lists a doubt.", "r²SCAN+rVV10": 0.8, "HSE06-D3(BJ)": 0.68, "rev-vdW-DF2": 0.79, "ωB97M-V": 0.73}]}, {"quantity": "the energy of the whole removal from this site by that reagent, in eV", "methods_and_checks": ["A model of a step in thermal atomic layer etching. Materials and reagents are varied systematically, so this pair needn't be a known or workable etch. Each value is the energy of its equation's right side less the left, so a large positive one is a very unfavourable step. What isn't in square brackets is a gas. Each gas is the one written molecule, though some would condense or form dimers, as those of Al and Ga do strongly. Plane-wave PAW DFT, with no zero-point terms. Learned potentials proposed the structures, r²SCAN+rVV10 converged them, and any other method is a single point on those. RPBE has no dispersion term, so can put a state that dispersion binds, as it does a large adsorbed molecule, far too high. This sort missed our check against the temperatures at which chlorosilanes and TiCl₄ begin to etch fluoride powders, which tests only an order. Over 17 cases, the energy of an atom's whole removal from one flat face in r²SCAN+rVV10 put 28 of 38 like pairs (74%) in the measured order, where the mark was 75% and chance gives 50%. Those cases rest on seven slabs, and no other ligand or sort of surface was tested. With two or more ligands on the atom, one search alone can miss a far lower form. "], "members": [{"member": "amorphous Al₂O₃ with 7.2 F per nm²", "note": "[surface] + 2 SiCl₄ → [vacancy] + AlFCl₂ + 2 SiFCl₃. The whole face can rebuild to a lower form. Its own record lists a doubt.", "r²SCAN+rVV10": 2.67, "HSE06-D3(BJ)": 2.65, "rev-vdW-DF2": 2.28, "RPBE": 1.23, "ωB97M-V": 2.54}, {"member": "fluorinated α-Al₂O₃(0001), with 10.2 F per nm²", "note": "[surface] + 2 SiCl₄ → [vacancy] + AlFCl₂ + 2 SiFCl₃. It starts from a rebuilt surface, 0.97 eV below the prepared one in r²SCAN+rVV10, in which the Al atom has moved 5.5 Å and has 3 F and 3 O as neighbours. Its own record lists a doubt.", "r²SCAN+rVV10": 3.81, "HSE06-D3(BJ)": 3.73, "rev-vdW-DF2": 3.41, "RPBE": 2.34, "ωB97M-V": 3.69}, {"member": "fluorinated α-Al₂O₃(0001), with 15.3 F per nm²", "note": "[surface] + 2 SiCl₄ → [vacancy] + AlFCl₂ + 2 SiFCl₃. Its own record lists a doubt.", "r²SCAN+rVV10": 4.21, "HSE06-D3(BJ)": 4.05, "rev-vdW-DF2": 3.53, "RPBE": 1.93, "ωB97M-V": 4.06}], "agreement": {"margin": 0.03, "all methods but RPBE": {"on_each_member's_sign": {"agree": 3, "disagree": 0}, "on_each_pair's_order": {"agree": 3, "disagree": 0}}, "all methods": {"on_each_member's_sign": {"agree": 3, "disagree": 0}, "on_each_pair's_order": {"agree": 2, "disagree": 1}}, "HSE06-D3(BJ) against r²SCAN+rVV10": {"on_each_member's_sign": {"agree": 3, "disagree": 0}, "on_each_pair's_order": {"agree": 3, "disagree": 0}, "mean_difference": -0.0867, "mean_absolute_difference_as_percent_of_the_mean_size": 2.4, "mean_absolute_difference_in_changes_between_members_as_percent_of_their_mean_size": 9.1}, "rev-vdW-DF2 against r²SCAN+rVV10": {"on_each_member's_sign": {"agree": 3, "disagree": 0}, "on_each_pair's_order": {"agree": 3, "disagree": 0}, "mean_difference": -0.49, "mean_absolute_difference_as_percent_of_the_mean_size": 13.8, "mean_absolute_difference_in_changes_between_members_as_percent_of_their_mean_size": 18.8}, "ωB97M-V against r²SCAN+rVV10": {"on_each_member's_sign": {"agree": 3, "disagree": 0}, "on_each_pair's_order": {"agree": 3, "disagree": 0}, "mean_difference": -0.133, "mean_absolute_difference_as_percent_of_the_mean_size": 3.7, "mean_absolute_difference_in_changes_between_members_as_percent_of_their_mean_size": 1.9}, "RPBE against r²SCAN+rVV10": {"on_each_member's_sign": {"agree": 3, "disagree": 0}, "on_each_pair's_order": {"agree": 2, "disagree": 1}, "mean_difference": -1.73, "mean_absolute_difference_as_percent_of_the_mean_size": 48.6, "mean_absolute_difference_in_changes_between_members_as_percent_of_their_mean_size": 54.5}}}]}